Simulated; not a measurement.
{"formula": "La2NiIr4Ge3", "space_group": "P-4m2", "property": "Bader charges", "method": {"name": "r²SCAN, with Bader's analysis of the density", "program": "our DFT code", "known_error": "In our tests on over 100 crystals, our DFT code's and VASP's mean charges of an element differed by 0.01 e in the median, and by about 0.3 e at most, in perchlorates, where our DFT code's match a calculation with all the electrons."}, "notes": ["Sites are numbered by element in the order of the structure's list, and are given only where an element's atoms differ by 0.05 e or more.", "A Bader charge is not an oxidation state: in a salt it's usually smaller, and in an alloy it also counts how the atoms share the space.", "Our own script averages the atoms' charges, and gives any maximum of the density on a bond between two like atoms of a non-metal or metalloid to those atoms.", "Electrons between the atoms, as in an electride, count as an atom's unless the density has a maximum there.", "The values leave out spin–orbit coupling.", "The remaining notes are on the crystal's structure and ground state.", "r²SCAN can give a metal moments that are too large, or that the real one lacks, and can choose the wrong order."], "caution": "The crystal's structure or ground state is in some doubt; see the notes after the results.", "values": {"mean_charges_e": {"La": 1.64, "Ni": 0.07, "Ir": -1.04, "Ge": 0.27}, "charges_of_unlike_sites_e": {"Ir1": -0.86, "Ir2": -0.85, "Ir3": -1.22}, "mean_basin_volumes_Å3": {"La": 19.9, "Ni": 12.7, "Ir": 21.8, "Ge": 14.5}}, "structure": {"cell": {"a": 4.22, "c": 10.278}, "sites": [["La", "2g", 0, 0.5, 0.243], ["Ni", "1a", 0, 0, 0], ["Ir", "1c", 0.5, 0.5, 0.5], ["Ir", "1d", 0, 0, 0.5], ["Ir", "2g", 0, 0.5, 0.8706], ["Ge", "1b", 0.5, 0.5, 0], ["Ge", "2g", 0, 0.5, 0.6293]], "relaxed_in": "r²SCAN", "starting_structure": "a calculated one from the Alexandria database"}, "ground_state": {"method": "r²SCAN", "program": "our DFT code", "energy_above_hull_meV_per_atom": 28, "magnetic_order": "antiferromagnetic", "kind_of_order_is_decided_in_this_method": false}, "notes_on_the_results": {"notes": ["The remaining notes are on the crystal's structure and ground state.", "The magnetic order is undecided, since the lowest states are too close to rank with confidence."]}, "run_times": {"this_property": ["Our DFT code, r²SCAN single point with Bader charges (20 atoms, 288 k-points, spin-polarised): 81 s on 16 vCPUs (AMD EPYC)."]}}